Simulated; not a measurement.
{"formula": "Cs2SnI6", "space_group": "Fm-3m", "property": "the optical frequencies, with the atoms that move in each", "method": {"name": "lattice dynamics at Γ, starting from the crystal as relaxed in PBE+D3", "program": "our DFT code", "run_in": "PBE+D3", "as_run": ["Our DFT code calculated the vibrations at Γ by perturbation theory in PBE+D3, for the relaxed crystal."], "in_general": "The harmonic frequencies at the zone centre of the primitive cell are calculated in the ground state's own method and magnetic order, for a metal or an insulator. They leave out the longitudinal shift, anharmonicity and the rest of the zone, so they can't show that a crystal is stable. Against 15 or more crystals' measurements, r²SCAN's and HSE06's highest frequency was typically 2 or 3% off, more if soft. Our DFT code gives the force constants, or VASP the forces on displaced atoms, from which our own scripts take them. The scripts impose the crystal's symmetry and the acoustic sum rule, and find the modes."}, "notes": ["Our DFT code calculated the vibrations at Γ by perturbation theory in PBE+D3, for the relaxed crystal."], "caution": "Some of these results are doubtful; see the notes after them.", "structure": {"cell": {"a": 11.638}, "sites": [["Cs", "8c", 0.25, 0.25, 0.25], ["Sn", "4a", 0, 0, 0], ["I", "24e", 0.2487, 0, 0]], "relaxed_in": "PBE+D3", "starting_structure": "a measured one from the Crystallography Open Database"}, "values": {"lowest_optical_vibration_at_Γ_in_cm⁻¹": 8, "highest_vibration_at_Γ_without_the_longitudinal_shift_in_cm⁻¹": 155}, "notes_on_the_results": {"notes": ["Optical vibrations at Γ in cm⁻¹, each with the element that has the largest share of its kinetic energy: 8 (×3, 100% I), 36 (×3, 93% Cs), 41 (×3, 75% Cs), 48 (×3, 100% I), 71 (×3, 93% I), 77 (×3, 85% I), 89 (×2, 100% I), 119 (100% I), 155 (×3, 71% Sn).", "The lowest frequency is too near zero to tell whether the crystal would distort, since for such a vibration a real one under 20 cm⁻¹ can't be told from an imaginary one.", "Each element's frequency in cm⁻¹, if one of its atoms moved in every primitive cell, all in step, with the other atoms held, as a root mean square over sites and directions: Cs 39, Sn 133 and I 70. The root mean square of all the frequencies at Γ, with the three acoustic ones as zero, is 75 cm⁻¹."], "on_the_method": {"caveats": ["The lowest frequency is too near zero to tell whether the crystal would distort, since for such a vibration a real one under 20 cm⁻¹ can't be told from an imaginary one."]}}, "run_times": {"this_calculation": ["Our DFT code, PBE+D3 DFPT Γ-point phonons with their ground state (9 atoms, 6×6×6 k-mesh): 2.0 min on 16 vCPUs (Intel Xeon)."]}}